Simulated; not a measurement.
{"defect": "interstitial H", "place": "1.6 Å from the electrode's outer plane at interface 1", "stack": "amorphous SiO₂ between TaN(001) electrodes with 4.0 more O per nm²", "series": ["Interstitial H, in a stack of amorphous SiO₂ between TaN(001) electrodes with 4.0 more O per nm², by its depth", "Interstitials at interface 1, in a stack of amorphous SiO₂ between TaN(001) electrodes with 4.0 more O per nm², by the element", "Interstitial H at the interface, for amorphous SiO₂ between electrodes, by the electrode"], "model": "The clean cell has 281 atoms and an area of 126 Å², with sides of 11.2 and 11.2 Å. It repeats the electrode and the oxide with no vacuum, so it's a shorted capacitor with two interfaces, whose outer planes of metal are 19.9 Å apart. The electrode is 5 atomic planes of stoichiometric rock-salt TaN(001). It has r²SCAN's lattice. The oxide has 5 O atoms beyond its formula for each interface. The learned potential PET-MAD melted the oxide and cooled it over 19 ps to its bulk's density, with springs that kept the electrode whole, the silica fully bonded and the layers from mixing. r²SCAN took the lowest of 3 such stacks, tried 28 local disturbances on it (none of the last round lowered it by over 0.06 eV), and relaxed its atoms and period. It is one model, and a real interface has many structures. A barrier comes from a straight line through the oxide's inner potentials, extended towards the metal, though in a glass they can bend. ", "method": "Plane-wave PAW DFT, with waves that fade out about a cutoff of 510 eV and end at 561, a shifted 2×2×1 k-mesh and 0.2 eV of Gaussian smearing, extrapolated to none. The meta-GGA r²SCAN relaxed all the atoms. The screened hybrid HSE06, the meta-GGA LAK and the GGA PBEsol are single points on its structures. Each functional's last run had a search for lower electronic states, and a free spin unless a note says otherwise. A hybrid gives the oxide the widest gap of these, and is the least suited to the metal. The learned potential PET-MAD tried it in 14 voids of this region, and relaxed 30 more starts around the best. r²SCAN relaxed 4 of the resulting forms. Before r²SCAN's lowest form was chosen, another learned potential relaxed 64 distortions of the best so far, and r²SCAN relaxed 3 of the new forms that it gave. The lattice is the clean stack's. Every formation energy includes r²SCAN's step to a 4×4×1 mesh, which is −0.01 eV. The oxide's band edges are its bulk's in the same functional, lined up by the potential at its inner atoms. A glass's lie in the tails of its bands. The cell is neutral, so any charge on the defect comes from the electrodes, whose Fermi level sets it. Every value is for this cell's 8.0 × 10¹³ defects per cm², with no correction to a lone defect. Inside the oxide that density favours smaller charges, lowers a positive defect's levels and raises a negative one's. No value has vibrations or temperature.", "known_errors": "Against 10 measured barriers for electrons, in stacks with stoichiometric interfaces, HSE06 was 1.34 eV off on average (42% of their size), mostly too low. That failed our check, as it did no better between like cases than predicting no change. Against 8 measured barriers for electrons, in stacks with oxidised interfaces, HSE06 was 0.80 eV off on average (25% of their size), mostly too low. That failed our check, as it did no better between like cases than predicting no change. A defect's shift of the barrier had the measured sign in 9 of 9 cases in HSE06, as a median over sites, though 7 of those medians were under 0.1 eV. No formation energy or size of a shift was checked. Where this model's barriers differ from a real gate's, a defect inside the oxide can take another charge there, and its energy differs by about its charge times that. In r²SCAN, doubling the cell's area (at one k-point) lowered the formation energies of charged defects inside the oxide by 0.07 to 0.21 eV in HfO₂ (four cases, averaging 3.5% of their mean size) and by 0.4 to 0.5 eV in SiO₂ (three, 23%). It moved two in amorphous Al₂O₃ by −0.1 and +0.7 eV, the second of which had rebuilt the small cell's glass, and two at an interface by up to 0.06 eV. A harder search, from other random starts, agreed within 0.02 eV in 22 of 23 sampled cases, and lowered one O vacancy in a glass by 1.4 eV (23%). Both used only PET-MAD. Further starts from another learned potential lowered 5 of 50 cases by over 0.1 eV, by a median of 0.4 eV (19%) and up to 4.8, and the method says whether this case had those. No search annealed, so a lower form can still be missed, above all in a glass.", "conventions": "A formation energy exchanges atoms with H₂ molecules. Edges and peaks count from the Fermi level, and the near atoms' places from the defect, with z rising through the oxide from interface 1 to 2. The barrier runs from the Fermi level to the oxide's conduction edge. The bands' shift fades towards a far electrode because the two are shorted. The barrier's shift follows that of the bands back to the nearer interface, and a positive one raises the electrode's effective work function. A peak is one in the density of Kohn–Sham states on the oxide's atoms near the defect, between −5 and +2.8 eV, and isn't a charge transition level. An orbital of both spins that lay wholly on those atoms would count as two states.", "formation_energy_eV": {"HSE06": 0.07, "LAK": -0.03, "r²SCAN": 0.06, "PBEsol": 0.09}, "electron_barrier_of_the_clean_interface_eV": {"HSE06": 3.34, "LAK": 2.73, "r²SCAN": 3.01, "PBEsol": 2.63}, "shift_of_that_barrier_eV": {"HSE06": 0.25, "LAK": 0.24, "r²SCAN": 0.23, "PBEsol": 0.22}, "agreement_of_the_functionals": {"formation_energy": "within 0.05 eV of zero in some, with a spread of 0.12 eV", "shift_of_the_barrier": "the same sign in all, with a spread of 0.03 eV, or 13% of its mean size"}, "relaxed_structure": {"r²SCAN": {"bonds_angstrom": {"H282": {"Ta128": 1.76}}, "largest_move_of_a_host_atom_angstrom": {"within 5 Å": 0.31, "beyond": 0.31}, "near_atoms_angstrom": {"H282": [0.0, 0.0, 0.0], "Ta128": [0.25, 0.35, -1.71], "O219": [0.61, 1.58, 1.49], "Si161": [-1.01, 1.36, 1.61], "O248": [-1.58, -0.13, 1.95], "N127": [-1.9, -0.19, -1.79], "N108": [0.68, -1.92, -1.78], "O199": [-1.56, -2.2, 0.28], "N121": [0.03, 2.43, -1.31], "O192": [-1.98, 1.92, 0.44], "N120": [2.46, 0.57, -1.66], "Si238": [-2.48, -1.28, 1.26], "O218": [2.6, -1.7, 0.16], "Ta119": [-1.34, -2.42, -1.61], "O138": [0.85, -2.21, 2.18], "Ta129": [-2.08, 1.99, -1.49], "Si253": [2.34, -1.69, 1.73]}}}, "other_minima_without_the_electronic_search": {"r²SCAN": [{"eV_higher": 0.48, "bonded_to": "one N"}, {"eV_higher": 0.6, "bonded_to": "one O"}, {"eV_higher": 0.85, "bonded_to": "one N and one Ta"}, {"eV_higher": 1.17, "bonded_to": "one N"}]}, "electrons": {"HSE06": {"oxide_edges_nearest_the_defect_in_the_clean_stack_eV": {"valence": -4.13, "conduction": 3.34}, "those_edges_as_the_layer_of_defects_shifts_them_eV": {"valence": -3.98, "conduction": 3.5}, "peaks_that_it_adds_in_that_gap": [{"eV": -3.01, "state": "filled", "states_on_the_near_atoms": 1.1, "mostly_on": ["H282", "O219"]}], "bader_electrons_gained_by_the_electrode": -0.33, "bader_charges": {"H282": -0.46, "Ta128": 2.02}, "their_changes_from_the_clean_stack": {"Ta128": 0.27}, "spin_on_the_near_atoms_muB": 0.0, "shift_of_the_oxide's_bands_eV_by_distance_from_that_interface": {"4 Å": 0.16, "8 Å": 0.16, "10 Å": 0.11, "13 Å": 0.08, "16 Å": 0.02}}, "LAK": {"oxide_edges_nearest_the_defect_in_the_clean_stack_eV": {"valence": -3.49, "conduction": 2.73}, "those_edges_as_the_layer_of_defects_shifts_them_eV": {"valence": -3.35, "conduction": 2.87}, "peaks_that_it_adds_in_that_gap": [{"eV": -2.7, "state": "filled", "states_on_the_near_atoms": 1.1, "mostly_on": ["H282", "O219"]}], "bader_electrons_gained_by_the_electrode": -0.36, "bader_charges": {"H282": -0.49, "Ta128": 2.1}, "their_changes_from_the_clean_stack": {"Ta128": 0.31}, "spin_on_the_near_atoms_muB": 0.0, "shift_of_the_oxide's_bands_eV_by_distance_from_that_interface": {"4 Å": 0.15, "8 Å": 0.16, "10 Å": 0.11, "13 Å": 0.08, "16 Å": 0.02}}, "r²SCAN": {"oxide_edges_nearest_the_defect_in_the_clean_stack_eV": {"valence": -3.36, "conduction": 3.01}, "those_edges_as_the_layer_of_defects_shifts_them_eV": {"valence": -3.21, "conduction": 3.15}, "peaks_that_it_adds_in_that_gap": [{"eV": -2.49, "state": "filled", "states_on_the_near_atoms": 1.1, "mostly_on": ["H282", "O219"]}], "bader_electrons_gained_by_the_electrode": -0.33, "bader_charges": {"H282": -0.46, "Ta128": 2.0}, "their_changes_from_the_clean_stack": {"Ta128": 0.26}, "spin_on_the_near_atoms_muB": 0.0, "shift_of_the_oxide's_bands_eV_by_distance_from_that_interface": {"4 Å": 0.14, "8 Å": 0.15, "10 Å": 0.1, "13 Å": 0.08, "16 Å": 0.02}}, "PBEsol": {"oxide_edges_nearest_the_defect_in_the_clean_stack_eV": {"valence": -3.0, "conduction": 2.63}, "those_edges_as_the_layer_of_defects_shifts_them_eV": {"valence": -2.87, "conduction": 2.76}, "peaks_that_it_adds_in_that_gap": [{"eV": -2.15, "state": "filled", "states_on_the_near_atoms": 1.1, "mostly_on": ["H282", "O219"]}], "bader_electrons_gained_by_the_electrode": -0.29, "bader_charges": {"H282": -0.41, "Ta128": 1.86}, "their_changes_from_the_clean_stack": {"Ta128": 0.21}, "spin_on_the_near_atoms_muB": 0.0, "shift_of_the_oxide's_bands_eV_by_distance_from_that_interface": {"4 Å": 0.13, "8 Å": 0.14, "10 Å": 0.1, "13 Å": 0.07, "16 Å": 0.02}}}, "run_times": ["survey of an interstitial's places with the learned potential PET-MAD (282 atoms): 113 s on 16 vCPUs (Intel Xeon).", "search of the defect's forms with the learned potential PET-MAD (282 atoms): 352 s on 16 vCPUs (Intel Xeon).", "relaxation with r²SCAN, 9 runs (281 to 282 atoms): 135 to 693 s each on 16 vCPUs (AMD EPYC, Intel Xeon).", "single point with r²SCAN, 4 runs (281 to 282 atoms): 298 to 910 s each on 32 vCPUs (AMD EPYC).", "relaxations with a learned potential, and not DFT (282 atoms): 17 s on one shared H100.", "single point with HSE06, 2 runs (281 to 282 atoms): 192 to 236 s each on one H200.", "single point with LAK, 2 runs (281 to 282 atoms): 858 to 1,178 s each on 32 vCPUs (AMD EPYC).", "single point with PBEsol, 2 runs (281 to 282 atoms): 390 to 814 s each on 32 vCPUs (AMD EPYC, Intel Xeon)."]}